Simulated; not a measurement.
{"formula": "In2SnI2Cl2", "space_group": "Immm", "property": "effective masses", "method": {"name": "r²SCAN+rVV10 without spin–orbit coupling or phonons, as the bare bands' conductivity masses, averaged over each edge's carriers at 300 K", "program": "The DFT code and BoltzTraP2 26.3.1", "known_error": "In our tests against HSE06 with spin–orbit coupling, r²SCAN's mean masses were 8% off for the electrons of 12 semiconductors and 13% off for the holes of nine, which were mostly too light."}, "notes": ["A carrier's mass is the harmonic mean over directions.", "The distance to the next band is the least at one k-point, among the states within 0.1 eV of the edge.", "Spin–orbit coupling on its heavy atoms can change the masses markedly.", "Coordinates of k are in the reciprocal axes of the conventional cell.", "The remaining notes are on the crystal's structure and ground state.", "The gap of a halide in r²SCAN+rVV10 is typically 25 to 35% too narrow, by our tests."], "caution": "The crystal's structure or ground state is in some doubt; see the notes after the results.", "values": {"electron_mass_mₑ": 0.48, "electron_masses_by_direction_mₑ": {"along a": 0.35, "along b": 0.36, "along c": 1.6}, "electron_density_of_states_mass_mₑ": 1.2, "effective_density_of_conduction_states_at_300_K_per_cm3": 3.3e+19, "conduction_bottom_at": "near k = (0, 0.23, 0.03)", "distance_to_the_next_conduction_band_eV": 1.26, "hole_mass_mₑ": 0.62, "hole_masses_by_direction_mₑ": {"along c": 0.42, "along a": 0.57, "along b": 1.4}, "hole_density_of_states_mass_mₑ": 1.2, "effective_density_of_valence_states_at_300_K_per_cm3": 3.2e+19, "valence_top_at": "near k = (0.4, 0, 1)", "distance_to_the_next_valence_band_eV": 1.02}, "structure": {"cell": {"a": 4.313, "b": 7.134, "c": 15.381}, "sites": [["In", "4i", 0, 0, 0.3634], ["Sn", "2b", 0, 0.5, 0.5], ["I", "4j", 0.5, 0, 0.2037], ["Cl", "4g", 0, 0.2589, 0]], "relaxed_in": "r²SCAN+rVV10", "starting_structure": "a calculated one from the Alexandria database"}, "ground_state": {"method": "r²SCAN+rVV10", "program": "dft", "energy_above_hull_meV_per_atom": 71, "magnetic_order": "none"}, "notes_on_the_results": {"notes": ["The conduction band comes within 0.02 eV of its bottom at a point near k = (0, 0.25, 0.2) too.", "The remaining notes are on the crystal's structure and ground state.", "The crystal's relaxation moved far from the starting structure.", "The crystal's relaxation began in space group C2/m with 7 atoms in the primitive cell, and ended within 0.03 Å of the higher symmetry of space group Immm.", "The crystal's strongest bonds, judged by their lengths, formed layers before its relaxation, and now form a three-dimensional network."]}, "run_times": {"this_property": ["r²SCAN+rVV10 single point with band energies, 3 runs (7 atoms, 48 k-points): from 10 s (bands at 2 k-points) to 20 s (bands at 69 k-points) on 4 vCPUs (Intel Xeon), summing to 42 s.", "r²SCAN+rVV10 single point with band energies, 4 runs (7 atoms, 48 k-points): from 9 s (bands at 258 k-points) to 20 s (bands at 320 k-points) on 16 vCPUs (Intel Xeon), summing to 66 s.", "BoltzTraP2, band interpolation and Boltzmann transport (7 atoms, 2 bands, 602 irreducible k-points): 21 s on 4 vCPUs (AMD EPYC).", "Together these used 22 vCPU-minutes."]}}